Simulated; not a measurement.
{"formula": "SrAgF6", "space_group": "P-1", "property": "refractive index and optical absorption", "method": {"name": "r²SCAN by independent particles, moved to HSE06's gap, without excitons, local fields, phonons or spin–orbit coupling", "program": "dft", "known_error": "We have no test on magnets, and in our tests on 54 other crystals with direct gaps over 1.2 eV, it missed the refractive index measured below the gap by 3% on average."}, "notes": ["The onsets share the error of HSE06's gap. We have no test on such magnets, and in our tests on 44 magnetic insulators of 3d metals HSE06 missed the measured gap by 0.7 eV on average.", "The remaining notes are on the crystal's structure and ground state.", "r²SCAN can choose the wrong magnetic order, or give one to a crystal that really has none."], "caution": "Some of these results are doubtful; see the notes after them.", "values": {"refractive_index_at_long_wavelengths": 2.02, "electronic_permittivity": 4.1, "refractive_index_at_589_nm": 2.37, "refractive_index_at_589_nm_by_polarisation": {"at 30° from b": 2.05, "at 37° from a": 2.22, "at 45° from c": 2.79}, "birefringence_at_long_wavelengths": 0.319, "birefringence_at_589_nm": 0.736, "abbe_number": null, "onset_of_direct_absorption_at_1_per_μm_eV": 2.19, "onset_above_band_gap_eV": 0.14, "onset_of_direct_absorption_at_10_per_μm_eV": 2.5, "direct_absorption_at_589_nm_per_μm": 0, "efficiency_of_an_ideal_solar_cell_0.5_μm_thick_by_direct_absorption_percent": 15.3}, "structure": {"cell": {"a": 4.518, "b": 6.111, "c": 4.838, "alpha": 101.15, "beta": 82.37, "gamma": 127.31}, "sites": [["Ag", "1a", 0, 0, 0], ["Sr", "1g", 0, 0.5, 0.5], ["F", "2i", 0.1124, 0.7556, 0.0603], ["F", "2i", 0.2889, 1.0472, 0.6554], ["F", "2i", 0.4157, 0.3576, 0.2543]], "relaxed_in": "r²SCAN", "starting_structure": "a calculated one from the Alexandria database"}, "ground_state": {"method": "r²SCAN", "program": "dft", "energy_above_hull_meV_per_atom": 0, "magnetic_order": "antiferromagnetic"}, "notes_on_the_results": {"notes": ["Every transition is moved up by 1.43 eV, which makes the least direct gap 2.17 eV, as in HSE06. The band gap in HSE06 is 2.06 eV, and without phonons nothing is absorbed between the two.", "The transition across r²SCAN's least direct gap is forbidden or nearly so: its Kane energy 2|p|²/m is under 0.01 eV. No transition at that point up to 3.0 eV higher has a mean Kane energy of 1 eV.", "Some polarisation reaches 1 per μm at 2.17 eV, and at 2.35 eV all of them do, a spread of 0.18 eV. The first polarisation lies at 35° from c and the last at 29° from b, 80° apart.", "Up to 9 eV, the mean ε₂, smoothed, has peaks of 4.6 at 2.6 eV, 5.7 at 3.8 eV, 3.9 at 4.7 eV and 4.4 at 6.3 eV.", "The mean index rises by 1.0630 from 656 to 486 nm, for an Abbe number of 1.3, which doesn't count, since the crystal absorbs at or near those wavelengths.", "Sunlight (AM1.5G) offers 13.4 mA/cm² above the band gap of 2.06 eV, of which a film 500 nm thick on a mirror, with no reflection at its front, absorbs 9.5 by direct transitions. With only the radiative loss of a perfect absorber with that gap, a film's efficiency would be 15.3%. That is as uncertain as the absorption near the edge.", "The shift exceeds the gap that it corrects, so the strength of the absorption near the edge is uncertain. Where that absorption is strong, the index is uncertain too, even at long wavelengths. In a magnet one shift for all transitions is crude, and those within an ion's own shell, which colour many such crystals, are missing.", "The remaining notes are on the crystal's structure and ground state.", "The crystal's relaxation moved far from the starting structure.", "Without a U, the gap in r²SCAN of a compound with moments on an open d shell can be several times too narrow."]}, "run_times": {"this_property": ["HSE06 single point with band energies (16 atoms, 40 k-points, bands at 8 k-points, spin-polarised): 2.1 min on 16 vCPUs (Intel Xeon).", "r²SCAN single point with independent-particle optics, 2 runs (16 atoms, 192 k-points, spin-polarised): 43 s (1 k-point for the optics, 31 empty bands) and 23 min (57 empty bands) on 16 vCPUs.", "Together these used 6.9 vCPU-hours."]}}